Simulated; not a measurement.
{"formula": "BAs", "space_group": "F-43m", "property": "the optical frequencies, with the atoms that move in each", "method": {"name": "lattice dynamics at Γ, starting from the crystal as relaxed in vdW-DF-cx", "program": "VASP 6.6.1", "run_in": "vdW-DF-cx", "as_run": ["VASP calculated the vibrations at Γ from displacements in vdW-DF-cx, for the relaxed crystal."], "in_general": "The harmonic frequencies at the zone centre of the primitive cell are calculated in the ground state's own method and magnetic order, for a metal or an insulator. They leave out the longitudinal shift, anharmonicity and the rest of the zone, so they can't show that a crystal is stable. Against 15 or more crystals' measurements, r²SCAN's and HSE06's highest frequency was typically 2 or 3% off, more if soft. Our DFT code gives the force constants, or VASP the forces on displaced atoms, from which our own scripts take them. The scripts impose the crystal's symmetry and the acoustic sum rule, and find the modes."}, "notes": ["VASP calculated the vibrations at Γ from displacements in vdW-DF-cx, for the relaxed crystal."], "values": {"lowest_optical_vibration_at_Γ_in_cm⁻¹": 685, "highest_vibration_at_Γ_without_the_longitudinal_shift_in_cm⁻¹": 685}, "structure": {"cell": {"a": 4.783}, "sites": [["B", "4a", 0, 0, 0], ["As", "4c", 0.25, 0.25, 0.25]], "relaxed_in": "vdW-DF-cx", "starting_structure": "a measured one from the Crystallography Open Database"}, "notes_on_the_results": {"notes": ["Optical vibrations at Γ in cm⁻¹: 685 (×3). Its kinetic energy is 87% B and 13% As. In a polar crystal these are the transverse frequencies.", "Each element's frequency in cm⁻¹, if one of its atoms moved in every primitive cell, all in step, with the other atoms held, as a root mean square over sites and directions: B 640 and As 243. That leaves out the forces between an atom and its own copies, the nearest 3.4 Å away, so an atom that moved alone could be far faster. The root mean square of all the frequencies at Γ, with the three acoustic ones as zero, is 484 cm⁻¹."]}, "run_times": {"this_calculation": ["VASP, vdW-DF-cx forces in one displaced cell for Γ phonons, 2 runs (2 atoms, 7×7×7 k-mesh): 15 to 24 s each on 16 vCPUs."]}}